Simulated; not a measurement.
{"formula": "KAlTe2", "space_group": "C2/c", "property": "effective masses", "method": {"name": "r²SCAN+rVV10 without spin–orbit coupling or phonons, as the bare bands' conductivity masses, averaged over each edge's carriers at 300 K", "program": "The DFT code and BoltzTraP2 26.3.1", "known_error": "In our tests against HSE06 with spin–orbit coupling, r²SCAN's mean masses were 8% off for the electrons of 12 semiconductors and 13% off for the holes of nine, which were mostly too light."}, "notes": ["A carrier's mass is the harmonic mean over directions.", "The distance to the next band is the least at one k-point, among the states within 0.1 eV of the edge.", "Spin–orbit coupling on its heavy atoms can change the masses markedly.", "Values are capped at 50 mₑ. A heavier mass is only rough, and the interpolation's noise can make it far too light.", "The remaining notes are on the crystal's structure and ground state.", "A real form can lie above another if it is made at high pressure or temperature. DFT can also misrank two forms, as r²SCAN puts rutile above anatase, and hcp Co above bcc.", "The gap in r²SCAN+rVV10 is typically 20 to 30% too narrow, by our tests."], "caution": "The crystal's structure or ground state is in some doubt; see the notes after the results.", "values": {"electron_mass_mₑ": 0.55, "electron_masses_by_direction_mₑ": {"at 8° from a": 0.39, "along b": 0.42, "at 8° from the normal to the ab plane": 2.0}, "electron_density_of_states_mass_mₑ": 0.72, "effective_density_of_conduction_states_at_300_K_per_cm3": 1.5e+19, "conduction_bottom_at": "Γ", "distance_to_the_next_conduction_band_eV": 0.0, "hole_mass_mₑ": 1.3, "hole_masses_by_direction_mₑ": {"along a": 0.87, "along b": 0.87, "normal to the ab plane": "over 50"}, "hole_density_of_states_mass_mₑ": 2.5, "effective_density_of_valence_states_at_300_K_per_cm3": 1e+20, "valence_top_at": "Γ", "distance_to_the_next_valence_band_eV": 0.0}, "structure": {"cell": {"a": 11.81, "b": 11.813, "c": 16.384, "beta": 100.34}, "sites": [["K", "8f", 0.0343, 0.1864, 0.3884], ["K", "8f", 0.2174, 0.4373, 0.1177], ["Al", "8f", 0.101, 0.1892, 0.6597], ["Al", "8f", 0.1461, 0.4364, 0.8397], ["Te", "4e", 0, 0.4277, 0.25], ["Te", "4e", 0, 0.9463, 0.25], ["Te", "8f", 0.0479, 0.3129, 0.9399], ["Te", "8f", 0.2032, 0.0622, 0.5627], ["Te", "8f", 0.2407, 0.1873, 0.2503]], "relaxed_in": "r²SCAN+rVV10", "starting_structure": "a calculated one from the Materials Project"}, "ground_state": {"method": "r²SCAN+rVV10", "program": "dft", "energy_above_hull_meV_per_atom": 10, "magnetic_order": "none"}, "notes_on_the_results": {"notes": ["Holes, whose edge lies at Γ: 0.87 mₑ along a, 0.87 along b and 140 normal to the ab plane, with a harmonic mean of 1.31. Their density-of-states mass, with all bands and valleys, is 2.53 mₑ. Two bands meet at the edge, to within 5 meV.", "The remaining notes are on the crystal's structure and ground state.", "The crystal lies 10 meV per atom above another structure of this formula, one from the Materials Project in space group I4/mcm."]}, "run_times": {"this_property": ["r²SCAN+rVV10 single point with band energies, 7 runs (32 atoms, 12 k-points): from 13 s (bands at 1 k-point) to 4.7 min (bands at 320 k-points) on 16 vCPUs (Intel Xeon), summing to 19 min.", "BoltzTraP2, band interpolation and Boltzmann transport (32 atoms, 14 bands, 628 irreducible k-points): 14 s on 4 vCPUs (Intel Xeon).", "Together these used 5.1 vCPU-hours."]}}